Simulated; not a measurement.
{"step": "SiH2Cl2* → SiHCl2* + H*", "covered_by": "Si*, 14 in the cell, or 13.4 a nm²", "face": "δ-Ni₂Si(100)", "about": "Part of a network of reactions for the thermal atomic layer deposition of Ni2Si on itself. The slab was cut from the crystal at rev-vdW-DF2's lattice (a = 5.016, b = 3.715, c = 7.040 Å), and is 6.9 Å thick, with its lowest 44% of atoms held and Ni outermost. In rev-vdW-DF2 it had the lowest surface energy, by only 1 to 3%, of 57 endings of 9 low-index faces that aren't polar, each in its smallest cell, at chemical potentials midway between those of the film's equilibria with its two neighbouring solids. In rev-vdW-DF2's tests of this slab with Cl, CO and an adatom, a finer k-mesh than the energies' moved an energy of adsorption by up to 0.007 eV (0.5%), a wider cell (where the site was the same) by 0.009 eV (0.7%), and more held layers by 0.07 eV (5.0%), where the percentages are of those energies' mean size. The film is taken to be this form of the crystal, though it may grow in another, or be amorphous.", "method": "Plane-wave PAW DFT in our DFT code. rev-vdW-DF2 made the structures and vibrations, from starts that learned potentials proposed, and r²SCAN+rVV10, optB88-vdW and RPBE are single points on those structures. optB88-vdW is close kin to rev-vdW-DF2, so their agreement shows little. RPBE has no dispersion, so it binds large fragments too weakly, to the slab and to each other. A star marks what is adsorbed. Energies are electronic, with no zero-point energy unless they say so. PET-MAD ran with D3 dispersion. The slab is Ni48Si24, with its lowest 32 atoms held, in a cell of 1.05 nm² by 25 Å, with a dipole correction. Its k-mesh is 2×2 shifted for structures and 3×3 for energies, which are extrapolated from a Gaussian smearing of 0.2 eV. Each energy had a search for lower electronic states. rev-vdW-DF2's also tested for a magnet, and the other methods have spin only where it found one. In a bond or a structure the slab's atoms are marked (s) and the layer's (l), and z is from the slab's highest atom under the layer alone. Atoms count as bonded within 1.22 times the sum of their covalent radii plus 0.1 Å, and hollows of different stacking aren't told apart. Wavenumbers are with the slab held still, so by the reduced mass the stretch of a bond to one of its atoms is too low, by up to about half where that atom is much the lighter. The layer is held still too, so the stretch of a heavy atom's bond to one of its light atoms can be several times too low. The layer serves as the surface. Its atoms stay near their places in the lowest arrangement found in which all touch the slab, and none of the slab's moves by over about 1.8 Å. Each energy is taken against that layer alone. Whatever the equation names is added to the whole layer. Whether such a layer would form, or last at a process's temperature, isn't tested here. Each reactant and product is at its lowest found, in a cell of its own with the whole layer. But SiH2Cl2* was sought by landing the free molecule, so a lower form may lie behind a barrier. A path may pass through such a form, and the values still count from the given one.", "the_layer_alone_in_rev-vdW-DF2": {"copies_by_their_bonds": {"Si to 2 Ni": 4, "Si to 3 Ni and 2 Si": 4, "Si to 2 Ni and 1 Si": 2, "Si to 3 Ni and 1 Si": 2, "Si to 1 Ni": 2}, "contacts_of_bonding_length_between_copies": {"Si–Si": 18}}, "search": "The learned potential PET-MAD began 18 scans and 40 guesses with the bonds half made, and refined the lowest. DFT tried 3 of its lowest paths, and a lower one may exist. Moves between sites are taken to be faster than the step.", "known_errors": ["Against 15 barriers of small molecules on Ru, Rh, Ir and NiAl, derived from measurements (three are those of functionals that match molecular beams, one of them RPBE), the mean absolute error was 0.41 eV (46% of the mean size) in rev-vdW-DF2, 0.50 (55%) in r²SCAN+rVV10, 0.35 (39%) in optB88-vdW and 0.16 (18%) in RPBE. On average rev-vdW-DF2 put the 7 from the gas 0.56 eV (77%) too low, the 5 splittings on the surface 0.29 eV (31%) too low and the 3 recombinations 0.28 eV (22%) too high. In rev-vdW-DF2, 29 differences between them of over 0.2 eV (0.87 on average) were 58% off, and 86% had the right sign. So rev-vdW-DF2 missed our pass mark (0.2 eV and 25%, with differences under 50% off and 85% right in sign). RPBE met it. Trends between faces are barely tested. No measured case had a halogen, a precursor or a large ligand, or was on Mo or a silicide.", "That check is of clean faces. Among spectators only two values were checked, water's binding among O on Ru and CO's barrier to burning among O on Rh (with 0.44 of a layer, against the measured 0.5), and the mean absolute error was 0.18 eV (20% of the mean size) in rev-vdW-DF2, 0.33 (37%) in r²SCAN+rVV10, 0.18 (21%) in optB88-vdW and 0.27 (30%) in RPBE. These are too few for a pass.", "A lower arrangement may exist. A fragment that is no step's reactant has seldom had such a start.", "Of 161 random states and tops on covered faces, a search twice as long from another seed found one lower by over 0.1 eV for 29 (18%), by 1.12 eV at most, and only a higher one for 25. It found one for 1 of the 2 that had none.", "In 14 random cases with no spin in the narrower cells, VASP's r²SCAN+rVV10 gave the saddles' heights over their two ends within 0.008 eV of this program's on average (1.0% of their mean size), and 0.04 eV at worst."], "outcome": "The top is a saddle that was converged on DFT's forces, with a negative curvature along its mode. DFT relaxations from its two sides gave the structures before and after it. Those could stop at 0.05 eV/Å, so either may be a shelf and no true minimum.", "top_above_the_reactants_eV": {"covered": {"rev-vdW-DF2": 0.55, "r²SCAN+rVV10": 0.42, "optB88-vdW": 0.69, "RPBE": 0.67, "range": "0.27 eV, 46% of their mean size (0.27 eV without RPBE)"}, "clean": {"rev-vdW-DF2": 0.05, "r²SCAN+rVV10": 0.08, "optB88-vdW": 0.08, "RPBE": 0.08}}, "top_above_the_free_molecule_eV": {"covered": {"rev-vdW-DF2": 0.12, "r²SCAN+rVV10": -0.02, "optB88-vdW": 0.18, "RPBE": 0.92, "range": "0.94 eV, 303% of their mean size (0.20 eV without RPBE)", "signs": "too near zero to tell"}, "clean": {"rev-vdW-DF2": -1.79, "r²SCAN+rVV10": -2.08, "optB88-vdW": -1.64, "RPBE": -0.94}}, "top_above_the_products_eV": {"covered": {"rev-vdW-DF2": 1.89, "r²SCAN+rVV10": 2.27, "optB88-vdW": 1.92, "RPBE": 2.03, "range": "0.38 eV, 19% of their mean size (0.38 eV without RPBE)"}, "clean": {"rev-vdW-DF2": 0.26, "r²SCAN+rVV10": 0.36, "optB88-vdW": 0.16, "RPBE": 0.15}}, "reaction_energy_eV": {"covered": {"rev-vdW-DF2": -1.34, "r²SCAN+rVV10": -1.85, "optB88-vdW": -1.23, "RPBE": -1.36, "range": "0.62 eV, 43% of their mean size (0.62 eV without RPBE)", "signs": "agree"}, "clean": {"rev-vdW-DF2": -0.21, "r²SCAN+rVV10": -0.29, "optB88-vdW": -0.08, "RPBE": -0.07}}, "rise_of_the_top_from_the_clean_face_eV": {"rev-vdW-DF2": 1.91, "r²SCAN+rVV10": 2.06, "optB88-vdW": 1.82, "RPBE": 1.86, "range": "0.24 eV, 13% of their mean size (0.24 eV without RPBE)", "signs": "agree"}, "rates": {"about": "By transition-state theory, at kT/h over the highest in free energy of the top and the two sides, with no tunnelling, diffusion or count of equivalent paths. Where two fragments meet, a constant is per site, and is to be multiplied by both coverages. The adsorbate's atoms vibrate harmonically on a rigid slab, with imaginary modes and those under 50 cm⁻¹ raised to that, which understates the entropy of what is loosely bound. They leave out the layer's own vibrations and the entropy of its arrangements.", "°C": [200, 300, 400], "forward": {"rev-vdW-DF2_zero_point_change_to_the_top_eV": -0.08, "rev-vdW-DF2_prefactor_over_the_top_at_300_°C_per_s": "8.7e+11", "log10_rate_constant_per_s": {"rev-vdW-DF2": [6.9, 7.8, 8.5], "r²SCAN+rVV10": [8.4, 9.0, 9.5], "optB88-vdW": [5.4, 6.6, 7.4], "RPBE": [5.6, 6.8, 7.6], "range": [3.0, 2.4, 2.1], "range_without_RPBE": [3.0, 2.4, 2.1]}}, "backward": {"rev-vdW-DF2_zero_point_change_to_the_top_eV": -0.07, "rev-vdW-DF2_prefactor_over_the_top_at_300_°C_per_s": "7.0e+12", "log10_rate_constant_per_s": {"rev-vdW-DF2": [-6.6, -3.2, -0.8], "r²SCAN+rVV10": [-10.7, -6.5, -3.6], "optB88-vdW": [-6.9, -3.4, -1.0], "RPBE": [-8.1, -4.4, -1.8], "range": [4.1, 3.3, 2.8], "range_without_RPBE": [4.1, 3.3, 2.8]}}, "from_the_gas": {"about": "Of an ideal gas that is trapped at every collision, and then either leaves or takes this step, on 15 sites a nm².", "collisions_per_site_and_s_at_10_Pa": [8000.0, 7300.0, 6700.0], "log10_chance_per_collision": {"rev-vdW-DF2": [-4.7, -4.4, -4.2], "r²SCAN+rVV10": [-3.3, -3.2, -3.2], "optB88-vdW": [-5.3, -4.9, -4.6], "RPBE": [-13.3, -11.5, -10.2], "range": [10.0, 8.3, 7.0], "range_without_RPBE": [2.0, 1.7, 1.4]}}}, "in_rev-vdW-DF2": {"apart": {"SiH2Cl2*": "no bond to the slab", "SiHCl2*": "Si to 1 Si", "H*": "H to 1 Si"}, "along_the_path": {"before": {"eV_against_the_top_on_the_structures_mesh": -0.55, "parting_Si2–H4_Å": 1.49, "bonded": "no bond to the slab"}, "top": {"eV_against_the_top_on_the_structures_mesh": 0.0, "parting_Si2–H4_Å": 1.72, "bonded": "H to 1 Si"}, "after": {"eV_against_the_top_on_the_structures_mesh": -0.92, "parting_Si2–H4_Å": 3.1, "bonded": "Si to 1 Si; H to 1 Si"}}, "at_the_top": {"bonds_to_the_slab_Å": {"H4–Si(l)": [1.63]}, "own_bonds_Å": {"Cl1–Si2": 2.06, "Si2–H3": 1.5, "Si2–H4": 1.72, "Si2–Cl5": 2.08}, "bader_charge_e": -0.38, "bader_charges_e": {"Cl1": -0.73, "Si2": 2.3, "H3": -0.6, "H4": -0.62, "Cl5": -0.73}, "work_function_eV": {"the_layer_alone": 4.92, "with_it": 4.93}, "wavenumbers_cm-1": "140i 24 42 47 74 154 179 382 510 528 617 702 765 1473 2017", "structure_Å": "Cl1 0.00 0.00 4.37; Si2 1.31 -1.14 3.26; H3 2.39 -0.27 2.68; H4 0.34 -2.48 2.79; Cl5 2.37 -2.39 4.54; Si(l) -0.53 -2.68 1.43"}}, "notes": ["SiH2Cl2* is bound differently on the clean face (Si to 2 Ni; H to 1 Ni (×2)), so the two faces' values are of unlike states.", "SiH2Cl2* is taken as it lands from the gas, with no full bond from its Si to the slab. A form with one may be much lower, and may be the one in which it lands on another face.", "The two faces' tops are bound in unlike ways, so their difference includes a change of path.", "In RPBE the reactant lies above the free molecule at this structure, so barriers and rates from that state mean little there."], "doubts": ["Some of these results are doubtful; see the notes after them."], "notes_on_the_results": {"doubts": ["On PET-MAD 42 of 112 starts of SiH2Cl2* on the clean face broke up, so it may split as it lands. Its state is only the lowest that stayed whole.", "SiHCl2* moves an atom of the slab or the layer by 0.83 Å, so it doesn't simply lie on the face as that was cut.", "H* moves an atom of the slab or the layer by 0.86 Å, so it doesn't simply lie on the face as that was cut.", "The top moves an atom of the slab or the layer by 0.87 Å, so it doesn't simply lie on the face as that was cut."]}, "run_times": ["a search for a fragment's layers with the learned potential PET-MAD (97 atoms): 3,870 s on 16 vCPUs (AMD EPYC).", "anneals by molecular dynamics, and relaxations with a learned potential, and not DFT (86 atoms): 100 s on one shared H100.", "relaxations with a learned potential, and not DFT (86 atoms): 1 s on one shared H100.", "rev-vdW-DF2 relaxation of a slab in our DFT code, 5 runs (86 atoms): 56 to 94 s each on 16 vCPUs (AMD EPYC).", "rev-vdW-DF2 single point on a slab in our DFT code, with a search for lower electronic states, 4 runs (86 to 91 atoms): 45 to 583 s each on 16 vCPUs (AMD EPYC, Intel Xeon).", "a search for a fragment's poses with the learned potential PET-MAD (91 atoms): 782 s on 16 vCPUs (Intel Xeon).", "a search for a step's saddles with the learned potential PET-MAD (91 atoms): 1,760 s on 16 vCPUs (AMD EPYC).", "rev-vdW-DF2 search for a saddle and its ends in our DFT code, with the learned potential PET-MAD choosing the steps (91 atoms): 1,982 s on 16 vCPUs (Intel Xeon).", "r²SCAN+rVV10 single point on a slab in our DFT code, with a search for lower electronic states, 2 runs (86 to 91 atoms): 115 to 147 s each on 16 vCPUs (AMD EPYC).", "optB88-vdW single point on a slab in our DFT code, with a search for lower electronic states, 2 runs (86 to 91 atoms): 66 to 98 s each on 16 vCPUs (Intel Xeon).", "RPBE single point on a slab in our DFT code, with a search for lower electronic states, 2 runs (86 to 91 atoms): 58 to 67 s each on 16 vCPUs (AMD EPYC, Intel Xeon).", "rev-vdW-DF2 force constants of an adsorbate by finite differences in our DFT code (91 atoms): 1,167 s on 16 vCPUs (Intel Xeon)."]}